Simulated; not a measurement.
{"formula": "La2Rh5ZnB2", "space_group": "P4/mbm", "property": "optical response and colour of a metal", "method": {"name": "r²SCAN", "program": "dft", "known_error": "In our tests on 21 metals, its reflectance near 633 nm missed the measured one by 4 percentage points in the median, but by 19 to 28 in copper, TiN and AuAl₂, and in an earlier test by 38 in VN."}, "notes": ["The spectrum is that of independent particles, without local fields or spin–orbit coupling. The free electrons' damping isn't calculated, but taken as 0.1 eV. The transitions between bands are smeared by 0.1 eV, and their lifetimes, which would smooth peaks and dips, are left out.", "A reflectance is a flat surface's at normal incidence, and the colour is that of its mirror reflection in daylight. They and ε are means over polarisations. The film is free-standing and has that mean ε, and the sunlight is AM1.5G. The sphere is far smaller than the wavelength, and a value for a range is a mean over photon energy.", "r²SCAN misplaces the f levels of La, so the transitions from or to them are unreliable.", "The lowest plasmon is taken as the first energy at which ε₁ rises through zero with an ε₂ under 2, or under 5 if that zero is sharp. The strongest peak of energy loss can lie far higher. Over 8 eV ε₁ often grazes zero, so the plasmon can be many eV wide, and another zero could have counted. Its energy hasn't been tested against measurement."], "structure": {"cell": {"a": 9.722, "c": 3.216}, "sites": [["La", "4g", 0.1775, 0.6775, 0], ["Rh", "2c", 0, 0.5, 0.5], ["Rh", "8j", 0.0693, 0.2254, 0.5], ["Zn", "2a", 0, 0, 0], ["B", "4g", 0.3792, 0.8792, 0]], "relaxed_in": "r²SCAN", "starting_structure": "a calculated one from the Alexandria database"}, "values": {"unscreened_plasma_energy_of_free_electrons_eV": 3.66, "least_unscreened_plasma_energy_over_polarisations_eV": 3.29, "polarisation_of_plasmon_and_onset": "along c", "lowest_plasmon_eV": 12.94, "interband_onset_eV": null, "reflectance_percent": {"450 nm": 44, "550 nm": 46, "633 nm": 50, "650 nm": 50}, "permittivity_at_633_nm": {"ε1": 3.8, "ε2": 19}, "interband_ε2": {"0.5 eV": 64, "0.75 eV": 45, "1 eV": 31, "1.25 eV": 17, "1.5 eV": 14, "2 eV": 18, "3 eV": 13, "5 eV": 12}, "colour_CIELAB": {"L*": 74, "a*": 2, "b*": 3, "C*": 4}, "sunlight_absorbed_by_an_opaque_piece_percent": 47, "daylight_through_a_10_nm_film_percent": 28, "width_of_hyperbolic_range_eV": 0.0, "absorption_of_a_small_sphere_in_water_um2_per_um3": {"400 to 700 nm": 14, "700 to 1350 nm": 6.7}, "mean_interband_ε2_from_800_to_2500_nm": 31}, "ground_state": {"method": "r²SCAN", "program": "dft", "energy_above_hull_meV_per_atom": 96, "magnetic_order": "none"}, "notes_on_the_results": {"notes": ["The free electrons' plasma energy is 3.66 eV (3.3 across c and 4.3 along c). The plasmon is given for light polarised along c, where the crystal conducts best. That polarisation's ε₁ first rises through zero at 0.63 eV, but with an ε₂ of 58 that is too damped to count as a plasmon. The lowest zero that is sharp, or has little loss, is the plasmon at 12.94 eV.", "Up to 8 eV, the mean ε₂ of the transitions between bands has a local peak of 19 at 1.9 eV. For light polarised along c, the ε₂ of the transitions between bands is already over 1 at 0.3 eV, the lowest energy that is looked at, so no onset is given. A clear window, in which it stays under 1 just above the plasmon, is looked for only where the plasmon lies under 5 eV.", "At 633 nm, depending on the polarisation, it reflects 51% across c and 46% along c, a contrast of 6 points by the unrounded values.", "Between 0.5 and 5 eV, a small sphere of it in water absorbs with its most prominent peak at 1.43 eV, where its cross-section for each volume is 9.5 μm² per μm³ and ε is −4.5 + 13i for the polarisation that absorbs most. By 5 eV that cross-section has risen further, to 40. The sphere's plasmon needs ε₁ near −3.5 and a small ε₂.", "From 4.12 eV to 4.36 eV, ε₁ is negative for one polarisation and positive for another, and that is the widest of several such stretches. But to count as hyperbolic it has to be larger in size than ε₂ in both, and no such range is 0.05 eV wide. Within that stretch it comes nearest at 4.24 eV, where ε is 4.2 + 12i across c and −0.45 + 13i along c."]}, "run_times": {"this_property": ["r²SCAN single point with independent-particle optics (20 atoms, 224 k-points, 112-point k-mesh for the optics, 319 bands, k·p interpolation between the k-points): 9.3 min on 4 vCPUs (Intel Xeon)."]}}